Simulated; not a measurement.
{"material": "ZrO2 with Y on 6.25% of the cation sites and V on 6.25% of the cation sites, stress-free", "series": ["ZrO2 with 2 Y on cation sites and 2 X on cation sites, in a cell of 32 formula units, stress-free: the element X changes", "Fluorite oxides with 2 Y on cation sites and 2 V on cation sites, in a cell of 32 formula units, stress-free: the host changes", "ZrO2 with 2 X on cation sites and 2 V on cation sites, in a cell of 32 formula units, stress-free: the element X changes", "ZrO2 with n Y on cation sites and n V on cation sites, in a cell of 32 formula units, stress-free: the number n changes"], "method": "Plane-wave PAW DFT in our DFT code, with static nuclei, in a neutral periodic cell of 32 formula units, Zr28Y2V2O64. Structures were searched with the learned potential PET-MAD, which also proposed the steps, and relaxed on r²SCAN+rVV10's forces at the k-point (¼, ¼, ¼). Values in r²SCAN, PBEsol and LDA are each relaxed again in that functional, on its own lattice, and HSE06's are single points on the r²SCAN+rVV10 structures. Energies, gaps and charges are taken on four k-points that include Γ, after a search for lower electronic states, which also tries spin in the main method, and in the others if the gap is narrow. A gap is between the last filled and the first empty level there, a defect's included. The smooth cutoff is centred at 570 eV, or 510 eV in HSE06. The cell's edges are free and its angles held. The polar phase's long axis is a, its polar and spacer layers alternate along b, and its polar axis is c. Space groups are those of the pure oxides. The starting state was tested for a plateau by relaxing its atoms further, towards 0.001 eV/Å, and then its cell if they moved, and any fall of over 0.5 meV per formula unit was kept. The reversed states and any minimum on a route weren't tested so. The cations are in one fixed quasi-random arrangement. Coordinations are Hoppe's effective ones, with their weighted bond lengths. The dopants' and vacancies' sites aren't searched again in the reversed state, so it can differ in energy. Uniform reversal is a climbing elastic band on which the rows of anions along c are held in step, as is the ions' net shift along a and b. The atoms are otherwise free. A barrier is its top over the starting state. That top wasn't tested for a second unstable direction, so a lower way may lie beside it. The polarisation is half the charge that a reversal moves along c, by Berry phases. Those phases, and the images' and the reversed state's energies, are at (¼, ¼, ¼). The steepest slope is the field along c at which the band's own path would run downhill throughout. Nothing is relaxed in a field, so it only estimates the intrinsic coercive field. Real films switch by nuclei and moving walls, at lower fields. The free path holds no atoms, and its barrier depends on the cell's size. It was searched with PET-MAD, on which its way between the saddles rests. The other methods have only the saddle that is highest in the main one.", "known_errors": ["The checks against measurements give mean differences, for r²SCAN+rVV10 unless another method is named. Our marks were set beforehand. A value's is in brackets, and changes between compositions or stresses have to be within 50% of their size, with 80% going the right way.", "The polarisation by the tetragonal route, against spontaneous ones inferred from Y-doped HfO2 films: 12% off on 3 values (mark 20%). This met our marks.", "That polarisation, against √3 times the remanent one of (111) HfO2 films with Ce, Y or Zr: 2.1 times as large on 5 values (mark 20%); the changes are 46% off; 2 of 2 go the right way. This missed our marks. A remanent value counts only the part of a film that is polar and switches.", "The steepest slope of a uniform reversal's energy against its polarisation, on the route where it's least, against the coercive fields along c of (111) HfO2 films with Ce, Y or Zr: 7.7 times as large on 5 values (mark 50%). This missed our marks. Films switch by nuclei and moving walls.", "Barriers have no measured values. Other dopants weren't checked, nor the effects of vacancies or strain.", "VASP's r²SCAN+rVV10 differs by 4% on 22 barriers (of 74 meV per formula unit on average).", "In undoped crystals, on 24 barriers (of 106 meV per formula unit on average), the differences from the RPA are 5% for r²SCAN+rVV10, 7% for r²SCAN, 5% for PBEsol, 9% for LDA and 12% for HSE06.", "The free path is searched twice, the second time harder, and the lower sound one is kept. ", "Our DFT code warns that the Berry phases' mesh is coarse, but 2×2×4 k-points changed 15 polarisations by 0.3% at most.", "Another quasi-random arrangement of the dopants changed 48 uniform barriers by 11% on average, and 37 meV per formula unit at most."], "doubts": ["Some of these results are doubtful; see the notes after them."], "starting_state": {"r²SCAN+rVV10": {"a_b_c_A": [5.311, 5.065, 5.095], "volume_per_cation_site_A3": 34.27, "by_element": {"Y": {"coordination": 6.7, "bond_A": 2.264, "bader_charge_e": 2.25}, "Zr": {"coordination": 6.4, "bond_A": 2.133, "bader_charge_e": 2.69}, "V": {"coordination": 4.6, "bond_A": 1.832, "bader_charge_e": 2.36}, "O": {"coordination": 3.1, "bond_A": 2.106, "bader_charge_e": -1.32}}, "mean_anion_shifts_from_fluorite_A": {"tetragonal_along_a": 0.376, "polar_along_c": 0.217, "antipolar_along_c": 0.229}}, "gap_eV": {"r²SCAN+rVV10": 2.22, "HSE06": 3.4}}, "uniform_reversal": {"by the tetragonal structure": {"motion": "The threefold oxygens go back through their fluorite sites, and the same layers end polar.", "barrier_meV_per_formula_unit": {"r²SCAN+rVV10": 5.7, "r²SCAN": 4.5, "PBEsol": 8.4, "LDA": 8.9, "HSE06": 4.5}, "polarisation_uC_per_cm2": {"r²SCAN+rVV10": 40.1, "r²SCAN": 36.8, "PBEsol": 43.9, "LDA": 46.5}, "steepest_slope_as_a_field_there_and_back_MV_per_cm": {"r²SCAN+rVV10": [10.3, 10.7], "r²SCAN": [9.3, 10.0], "PBEsol": [9.7, 10.2], "LDA": [12.2, 11.7]}, "reversed_state's_energy_meV_per_formula_unit": {"r²SCAN+rVV10": -3.9, "r²SCAN": -3.9, "PBEsol": -3.6, "LDA": -1.7}, "r²SCAN+rVV10": {"tetragonal_minimum": "yes", "note": "A structure on the way lies below both polar states, so they're only metastable against it.", "anions'_mean_travel_against_the_cations_A": 0.447, "effective_charge_of_an_anion_over_that_travel_e": -1.92, "images": {"charge_switched_uC_per_cm2": [0.0, 5.3, 11.0, 17.8, 25.2, 32.7, 38.5, 46.3, 55.3, 62.9, 68.1, 75.2, 80.3], "energy_meV_per_formula_unit": [0.0, 2.2, 4.0, -0.3, -14.0, -30.7, -38.0, -29.0, -9.6, 3.0, 5.6, 1.0, -3.9], "largest_force_left_eV_per_A": 0.05}}, "top": {"r²SCAN+rVV10": {"a_b_c_A": [5.298, 5.08, 5.1], "volume_per_cation_site_A3": 34.31, "by_element": {"Y": {"coordination": 6.7, "bond_A": 2.273, "bader_charge_e": 2.26}, "Zr": {"coordination": 6.2, "bond_A": 2.126, "bader_charge_e": 2.69}, "V": {"coordination": 4.3, "bond_A": 1.801, "bader_charge_e": 2.36}, "O": {"coordination": 3.0, "bond_A": 2.095, "bader_charge_e": -1.32}}, "mean_anion_shifts_from_fluorite_A": {"tetragonal_along_a": 0.356, "polar_along_c": -0.151, "antipolar_along_c": -0.163}}, "gap_eV": {"r²SCAN+rVV10": 2.42, "HSE06": 3.59}}}, "with the layers changing roles": {"motion": "The spacer layers turn polar as the polar ones turn into spacers. Halfway is the Pbcn structure, or the tetragonal one where the antipolar shift vanishes.", "barrier_meV_per_formula_unit": {"r²SCAN+rVV10": 10.9, "r²SCAN": 9.9, "PBEsol": 13.7, "LDA": 15.2, "HSE06": 10.9}, "polarisation_uC_per_cm2": {"r²SCAN+rVV10": 41.3, "r²SCAN": 37.8, "PBEsol": 45.6, "LDA": 48.8}, "steepest_slope_as_a_field_there_and_back_MV_per_cm": {"r²SCAN+rVV10": [7.6, 4.8], "r²SCAN": [6.1, 4.7], "PBEsol": [6.8, 5.5], "LDA": [9.7, 7.8]}, "reversed_state's_energy_meV_per_formula_unit": {"r²SCAN+rVV10": 0.4, "r²SCAN": 0.2, "PBEsol": 0.4, "LDA": 1.6}, "antipolar_shift_near_halfway_A": {"r²SCAN+rVV10": 0.01, "r²SCAN": 0.01, "PBEsol": 0.01, "LDA": 0.03}, "r²SCAN+rVV10": {"note": "A structure on the way lies below both polar states, so they're only metastable against it.", "anions'_mean_travel_against_the_cations_A": 0.451, "effective_charge_of_an_anion_over_that_travel_e": -1.96, "images": {"charge_switched_uC_per_cm2": [0.0, 6.1, 10.6, 13.4, 14.1, 26.1, 39.1, 40.9, 40.8, 44.4, 50.4, 58.0, 66.4, 71.6, 77.1, 82.7], "energy_meV_per_formula_unit": [0.0, 1.4, 2.1, 1.9, 1.8, -5.2, -17.6, -18.5, -17.9, -14.0, -5.6, 5.9, 10.8, 8.9, 3.6, 0.4], "largest_force_left_eV_per_A": 0.07}}, "top": {"r²SCAN+rVV10": {"a_b_c_A": [5.286, 5.098, 5.089], "volume_per_cation_site_A3": 34.28, "by_element": {"Y": {"coordination": 6.9, "bond_A": 2.274, "bader_charge_e": 2.26}, "Zr": {"coordination": 6.1, "bond_A": 2.126, "bader_charge_e": 2.69}, "V": {"coordination": 4.2, "bond_A": 1.798, "bader_charge_e": 2.35}, "O": {"coordination": 3.0, "bond_A": 2.095, "bader_charge_e": -1.32}}, "mean_anion_shifts_from_fluorite_A": {"tetragonal_along_a": 0.343, "polar_along_c": -0.136, "antipolar_along_c": 0.136}}, "gap_eV": {"r²SCAN+rVV10": 2.35, "HSE06": 3.5}}}, "across the cation planes": {"motion": "The threefold oxygens go on through a plane of cations, by the Pbcm structure. That moves charge the opposite way to the other two routes.", "barrier_meV_per_formula_unit": {"r²SCAN+rVV10": 109.1, "r²SCAN": 127.6, "PBEsol": 110.8, "LDA": 102.2, "HSE06": 150.6}, "polarisation_uC_per_cm2": {"r²SCAN+rVV10": 79.7, "r²SCAN": 82.5, "PBEsol": 76.4, "LDA": 72.8}, "steepest_slope_as_a_field_there_and_back_MV_per_cm": {"r²SCAN+rVV10": [9.5, 8.1], "r²SCAN": [10.2, 8.7], "PBEsol": [11.2, 9.3], "LDA": [11.5, 10.7]}, "reversed_state's_energy_meV_per_formula_unit": {"r²SCAN+rVV10": 6.5, "r²SCAN": 5.8, "PBEsol": 6.3, "LDA": 5.8}, "r²SCAN+rVV10": {"anions'_mean_travel_against_the_cations_A": 0.841, "effective_charge_of_an_anion_over_that_travel_e": -2.03, "images": {"charge_switched_uC_per_cm2": [0.0, 8.3, 19.7, 31.1, 44.3, 59.8, 76.5, 96.3, 113.7, 127.0, 138.4, 151.0, 159.5], "energy_meV_per_formula_unit": [0.0, 4.3, 23.1, 45.5, 70.9, 96.8, 109.0, 95.2, 70.2, 48.4, 29.3, 12.0, 6.5], "largest_force_left_eV_per_A": 0.07}}, "top": {"r²SCAN+rVV10": {"a_b_c_A": [5.275, 4.995, 5.012], "volume_per_cation_site_A3": 33.01, "by_element": {"Y": {"coordination": 6.7, "bond_A": 2.272, "bader_charge_e": 2.24}, "Zr": {"coordination": 6.2, "bond_A": 2.131, "bader_charge_e": 2.67}, "V": {"coordination": 5.3, "bond_A": 1.874, "bader_charge_e": 2.34}, "O": {"coordination": 3.0, "bond_A": 2.098, "bader_charge_e": -1.31}}, "mean_anion_shifts_from_fluorite_A": {"tetragonal_along_a": 0.37, "polar_along_c": 0.613, "antipolar_along_c": 0.614}}, "gap_eV": {"r²SCAN+rVV10": 2.14, "HSE06": 3.27}}}}, "easiest_uniform_route": {"r²SCAN+rVV10": "by the tetragonal structure", "r²SCAN": "by the tetragonal structure", "PBEsol": "by the tetragonal structure", "LDA": "by the tetragonal structure", "HSE06": "by the tetragonal structure"}, "lowest_free_path_found": {"search": "PET-MAD relaxed 14 paths, towards 3 reversed states. The one that was kept, by its r²SCAN+rVV10 top, began as the route by the tetragonal structure, taken as a moving front. It has 2 high summits in PET-MAD, of which r²SCAN+rVV10 refined 1.", "barrier_meV_per_formula_unit": {"r²SCAN+rVV10": 1.2, "r²SCAN": 0.9, "PBEsol": 3.8, "LDA": 3.6, "HSE06": 0.2}, "note": "Its rows of oxygen are in step at its top, as at a saddle of uniform reversal, though a single atom can lead the motion there. That top is lower than the bands above found.", "PET-MAD": {"deepest_well_on_the_way_under_both_polar_states_meV_per_formula_unit": 25}, "r²SCAN+rVV10": {"barrier_eV_per_cell": 0.04, "rows_of_oxygen_at_the_top": {"under a fifth of the way": 0, "on their way": 4, "over four fifths of the way": 4}}, "top": {"r²SCAN+rVV10": {"a_b_c_A": [5.3, 5.074, 5.102], "volume_per_cation_site_A3": 34.31, "by_element": {"Y": {"coordination": 6.9, "bond_A": 2.28, "bader_charge_e": 2.26}, "Zr": {"coordination": 6.2, "bond_A": 2.126, "bader_charge_e": 2.69}, "V": {"coordination": 4.5, "bond_A": 1.815, "bader_charge_e": 2.37}, "O": {"coordination": 3.0, "bond_A": 2.097, "bader_charge_e": -1.32}}, "mean_anion_shifts_from_fluorite_A": {"tetragonal_along_a": 0.357, "polar_along_c": -0.141, "antipolar_along_c": -0.16}}, "gap_eV": {"r²SCAN+rVV10": 2.49, "HSE06": 3.65}}}, "changes": {"from": "ZrO2, stress-free", "the barrier to uniform reversal by the tetragonal structure, in meV per formula unit": {"r²SCAN+rVV10": -36.5, "r²SCAN": -36.3, "PBEsol": -33.1, "LDA": -30.1, "HSE06": -36.6, "methods_agree_on_the_sign": "yes"}, "the barrier to uniform reversal with the layers changing roles, in meV per formula unit": "Not compared, as the two cases' bands pass by different structures halfway.", "the barrier to uniform reversal across the cation planes, in meV per formula unit": {"r²SCAN+rVV10": -20.0, "r²SCAN": -14.8, "PBEsol": -24.0, "LDA": -28.5, "HSE06": -13.2, "methods_agree_on_the_sign": "yes"}, "the barrier on the lowest free path found, in meV per formula unit": {"r²SCAN+rVV10": -41.0, "r²SCAN": -39.9, "PBEsol": -37.8, "LDA": -34.7, "HSE06": -40.7, "methods_agree_on_the_sign": "yes"}, "the polarisation that reverses by the tetragonal structure, in μC/cm²": {"r²SCAN+rVV10": -13.6, "r²SCAN": -14.9, "PBEsol": -10.6, "LDA": -9.9, "methods_agree_on_the_sign": "yes"}, "the polarisation that reverses across the cation planes, in μC/cm²": {"r²SCAN+rVV10": 13.2, "r²SCAN": 14.7, "PBEsol": 10.2, "LDA": 6.7, "methods_agree_on_the_sign": "yes"}}, "r²SCAN+rVV10_structure_at_the_top_by_the_tetragonal_structure": {"cell_A": [[10.597, 0.0, 0.0], [0.0, 10.159, 0.0], [0.0, 0.0, 10.199]], "fractional_positions": {"Y": "0.9938 0.9991 0.0269; 0.4948 0.5103 0.5272", "Zr": "0.9923 0.0114 0.5224; 0.0044 0.2477 0.2645; 0.0126 0.2427 0.7751; 0.9829 0.4958 0.0226; 0.9910 0.5096 0.5246; 0.0025 0.7490 0.2773; 0.0136 0.7417 0.7799; 0.2657 0.0090 0.2723; 0.2530 0.9947 0.7686; 0.2439 0.2381 0.0157; 0.2424 0.2482 0.5312; 0.2573 0.5035 0.7815; 0.2425 0.7322 0.0397; 0.2306 0.7509 0.5187; 0.4958 0.0014 0.0233; 0.4899 0.0059 0.5237; 0.5101 0.2470 0.2742; 0.5096 0.2452 0.7745; 0.4939 0.5044 0.0214; 0.5113 0.7473 0.2746; 0.7597 0.0077 0.2793; 0.7640 0.0055 0.7753; 0.7362 0.2420 0.0262; 0.7379 0.2433 0.5277; 0.7608 0.5074 0.2733; 0.7585 0.5020 0.7674; 0.7411 0.7486 0.0213; 0.7438 0.7482 0.5240", "V": "0.2801 0.4945 0.2701; 0.5173 0.7500 0.7660", "O": "0.1486 0.1138 0.1513; 0.1059 0.1402 0.4018; 0.1444 0.1160 0.6475; 0.1146 0.1151 0.8932; 0.0769 0.3404 0.0990; 0.1860 0.3905 0.3567; 0.0831 0.3546 0.6087; 0.1689 0.3503 0.8607; 0.1656 0.5909 0.1746; 0.0900 0.6427 0.4153; 0.1504 0.6158 0.6524; 0.1019 0.6098 0.9077; 0.0885 0.8312 0.1209; 0.1622 0.8763 0.3740; 0.0815 0.8633 0.6279; 0.1784 0.8455 0.8721; 0.3971 0.1370 0.1439; 0.3573 0.1417 0.3977; 0.3922 0.1416 0.6465; 0.3575 0.1069 0.8990; 0.3250 0.3967 0.1315; 0.4240 0.4025 0.3548; 0.3345 0.3979 0.6274; 0.4091 0.3686 0.8898; 0.4031 0.6312 0.1561; 0.3421 0.6308 0.3983; 0.4044 0.6579 0.6801; 0.3431 0.6056 0.9236; 0.3355 0.8948 0.1113; 0.4189 0.8973 0.3633; 0.3265 0.9066 0.6019; 0.4301 0.8633 0.8510; 0.6402 0.1046 0.1433; 0.6058 0.1197 0.3971; 0.6409 0.1051 0.6443; 0.6070 0.1198 0.8959; 0.5782 0.3495 0.1179; 0.6739 0.3569 0.3695; 0.5932 0.3523 0.6322; 0.6625 0.3715 0.8806; 0.6498 0.6055 0.1317; 0.6128 0.6227 0.3864; 0.6516 0.6208 0.6458; 0.5872 0.6326 0.8828; 0.5822 0.8505 0.1206; 0.6616 0.8690 0.3839; 0.5747 0.8504 0.6332; 0.6681 0.8673 0.8769; 0.8835 0.1383 0.1544; 0.8564 0.1389 0.4007; 0.8944 0.1408 0.6471; 0.8566 0.1408 0.8956; 0.8297 0.3904 0.1182; 0.9314 0.4045 0.3592; 0.8325 0.4004 0.6097; 0.9189 0.3960 0.8592; 0.9006 0.6284 0.1501; 0.8518 0.6389 0.3977; 0.8986 0.6413 0.6486; 0.8483 0.6303 0.8982; 0.8312 0.8832 0.1318; 0.9170 0.9007 0.3699; 0.8278 0.9045 0.6110; 0.9145 0.8877 0.8604"}}, "notes_on_the_results": {"doubts": ["In r²SCAN+rVV10 the band by the tetragonal structure passes through a structure 34 meV per formula unit below both polar states. The barrier that is given counts from the start, and the climb out of that structure is larger.", "The free path reaches the same state as the route by the tetragonal structure over a lower top whose rows are also in step, so that band's barrier may be only an upper bound. The rest of the free path needn't be uniform, though.", "In r²SCAN+rVV10 the band with the layers changing roles passes through a structure 18 meV per formula unit below both polar states. The barrier that is given counts from the start, and the climb out of that structure is larger.", "In PET-MAD the free path passes through a structure 25 meV per formula unit below both polar states. The barrier that is given counts from the start, and the climb out of that structure is larger."]}, "run_times": ["tighter r²SCAN+rVV10 relaxations of the phases in our DFT code, 12 runs (96 atoms): 44 to 88 s each on 8 vCPUs (AMD EPYC 9755, Intel Xeon 6975P-C).", "one route's r²SCAN+rVV10 relaxations and elastic bands in our DFT code, with starts and steps from PET-MAD, 3 runs (96 atoms): 976 to 1,929 s each on 8 vCPUs (AMD EPYC 9755).", "a search for paths with PET-MAD, and its r²SCAN+rVV10 saddles in our DFT code, 2 runs (96 atoms): 971 to 1,547 s each on 16 vCPUs (AMD EPYC 9755).", "r²SCAN+rVV10 single points in our DFT code, with a search for lower electronic states and Bader charges (96 atoms): 2,628 s on 8 vCPUs (AMD EPYC 9755).", "the phases, bands and saddle relaxed again in r²SCAN, in our DFT code, with steps from PET-MAD (96 atoms): 2,298 s on 8 vCPUs (AMD EPYC 9755).", "tighter r²SCAN relaxations of the phases in our DFT code (96 atoms): 328 s on 8 vCPUs (AMD EPYC 9755).", "r²SCAN single points in our DFT code, with a search for lower electronic states (96 atoms): 779 s on 8 vCPUs (AMD EPYC 9755).", "the phases, bands and saddle relaxed again in PBEsol, in our DFT code, with steps from PET-MAD (96 atoms): 1,920 s on 8 vCPUs (AMD EPYC 9755).", "tighter PBEsol relaxations of the phases in our DFT code (96 atoms): 167 s on 8 vCPUs (AMD EPYC 9755).", "PBEsol single points in our DFT code, with a search for lower electronic states (96 atoms): 201 s on 8 vCPUs (AMD EPYC 9755).", "the phases, bands and saddle relaxed again in LDA, in our DFT code, with steps from PET-MAD (96 atoms): 2,092 s on 8 vCPUs (AMD EPYC 9755).", "tighter LDA relaxations of the phases in our DFT code (96 atoms): 172 s on 8 vCPUs (AMD EPYC 9755).", "LDA single points in our DFT code, with a search for lower electronic states (96 atoms): 146 s on 8 vCPUs (AMD EPYC 9755).", "HSE06 single points in our DFT code, with a search for lower electronic states (96 atoms): 58 s on one H100.", "r²SCAN+rVV10 single points in our DFT code, with a search for lower electronic states and Berry phases (96 atoms): 2,632 s on 8 vCPUs (AMD EPYC 9755).", "r²SCAN single points in our DFT code, with a search for lower electronic states and Berry phases (96 atoms): 1,985 s on 8 vCPUs (AMD EPYC 9755).", "PBEsol single points in our DFT code, with a search for lower electronic states and Berry phases (96 atoms): 732 s on 8 vCPUs (AMD EPYC 9755).", "LDA single points in our DFT code, with a search for lower electronic states and Berry phases (96 atoms): 531 s on 8 vCPUs (AMD EPYC 9755).", "r²SCAN+rVV10 single points in our DFT code, with a search for lower electronic states, 2 runs (96 atoms): 178 to 180 s each on 8 vCPUs (AMD EPYC 9755)."]}